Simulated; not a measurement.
{"material": "amorphous Ga₀.₉Zr₀.₁O₁.₅₅ on GaSb", "family": "amorphous insulators on silicon, germanium and other cubic channels", "design": {"channel": "GaSb", "host": "Ga", "guest": "Zr", "share": 0.1, "nitrogen": 0}, "what": "one periodic stack of amorphous Ga₀.₉Zr₀.₁O₁.₅₅ and GaSb(001), with two interfaces", "formula": "Ga112Zr7O122Sb40", "method": "A stack is periodic, with two abrupt interfaces on GaSb(001), and has no native oxide, interlayer, hydrogen or fixed charge. Both of the channel's faces end in Ga. The insulator has just enough extra anions to take the electrons of the faces' cut bonds. The insulator was melted and quenched between the faces by the learned potential PET-MAD, with every mass set to 25 u, under restraints that keep the channel whole, its back bonds free of anions, the anions apart and the film unpolarised. Then r²SCAN relaxed it for up to about eight steps at one k-point, with the channel's inner planes held, and lined up the two sides by the potentials at their atoms. The insulator's edges are medians over 6 cells of the glass alone, which PET-MAD quenched and r²SCAN relaxed. They are from PBE0 with 1/ε∞ of exact exchange, in one snapshot of PET-MAD's zero-point and 300 K vibrations. The channel's edges are HSE06's at r²SCAN's lattice, with the valence edge raised as spin–orbit coupling raises r²SCAN's. The code is our DFT code, but for the channel's lattice and spin–orbit shift and the glass's ε∞, which are VASP's.", "check_against_measurements": {"summary": "This method failed its check, against internal photoemission from one group on 12 channels and photoemission from seven groups on silicon. Between channels, a change in the insulator's conduction edge over the channel's valence edge was 0.68 eV off (root mean square), where 0.5 was allowed and predicting no change gives 0.70. A change of insulator was 0.69 eV off for electrons, against 0.64, and 0.87 for holes, against 0.92. Without silica, both were about twice as far off as predicting no change. Against internal photoemission, the conduction edges of insulators other than silica lay 0.5 eV too low on silicon, on average, and 0.5 eV too high on germanium. Barriers for holes were 0.7 eV too high on average, and Al₂O₃'s and HfO₂'s on silicon 0.9 to 2.3 eV too high. Nine of the alloy channels weren't compared, SiGe among them. The channel's gap, which the barrier for electrons subtracts, is unchecked, as are the density, the permittivity and the bonds.", "properties": {}}, "caveats": ["The potential feels no long-range field, and it sets where the ions near the interface end up, and so the interface's dipole. Melting eight pairs again in r²SCAN moved their mean barriers by up to 0.7 eV, and the standard errors leave that out.", "A stack has a gap if r²SCAN gives it over 0.3 eV at its one k-point. The others are averaged in, and the mean is unsound if they are the majority.", "By our own rule, a cell is partly crystallised if its cations' strongest Bragg peak is over half a perfect crystal's. Glassy ones have 0.15 to 0.4 of it, and some lie between.", "The hybrid's gaps of these glasses can miss those of real films by about 2 eV either way. Silica's is 9.9 eV against a measured 8.9 (Afanas'ev and Stesmans, 2000)."], "this_stack": {"electron_barrier_ev": -0.037, "hole_barrier_ev": 4.441, "r2scan_gap_at_one_k_point_ev": 0.548}, "mean_of_all_stacks": {"electron_barrier_ev": 0.39, "hole_barrier_ev": 4.018, "percent_with_a_gap": 100.0}, "partly_crystallised": false, "strongest_bragg_peak_of_the_cations": 0.157, "mean_atom_of_the_channel_faces": {"bonds_to_insulator_anions": 2.125, "bonds_to_insulator_cations": 0.125, "bonds_along_the_face": 0.0, "share_with_under_four_bonds": 0.062}, "largest_force_left_ev_angstrom": 0.371, "quench_ps": 13.8, "structure_from_learned_potential": {"lattice_angstrom": [[12.272, 0.0, 0.0], [0.0, 12.272, 0.0], [0.0, 0.0, 34.576]], "sites_fractional": [["Ga", 0.9833, 0.0064, 0.4456], ["Ga", 0.2568, 0.2413, 0.4402], ["Ga", 0.9519, 0.4755, 0.4431], ["Ga", 0.2869, 0.789, 0.4525], ["Ga", 0.5016, 0.9838, 0.4453], ["Ga", 0.7693, 0.278, 0.4466], ["Ga", 0.4677, 0.4558, 0.4488], ["Ga", 0.7748, 0.7929, 0.4588], ["Sb", 0.1175, 0.3742, 0.4021], ["Sb", 0.3831, 0.1162, 0.3981], ["Sb", 0.1306, 0.8828, 0.4052], ["Sb", 0.3728, 0.6235, 0.4067], ["Sb", 0.6195, 0.3721, 0.401], ["Sb", 0.8716, 0.1351, 0.3995], ["Sb", 0.6349, 0.8691, 0.4015], ["Sb", 0.8645, 0.6374, 0.4034], ["Ga", 0.0026, 0.2517, 0.3549], ["Ga", 0.2491, 0.9999, 0.3559], ["Ga", 0.0032, 0.7506, 0.3589], ["Ga", 0.2468, 0.5037, 0.3584], ["Ga", 0.5012, 0.2476, 0.3553], ["Ga", 0.7478, 0.0, 0.3561], ["Ga", 0.5008, 0.7455, 0.3585], ["Ga", 0.7483, 0.5036, 0.3576], ["Sb", 0.125, 0.125, 0.3106], ["Sb", 0.375, 0.375, 0.3106], ["Sb", 0.125, 0.625, 0.3106], ["Sb", 0.375, 0.875, 0.3106], ["Sb", 0.625, 0.125, 0.3106], ["Sb", 0.875, 0.375, 0.3106], ["Sb", 0.625, 0.625, 0.3106], ["Sb", 0.875, 0.875, 0.3106], ["Ga", 0.0, 0.0, 0.2662], ["Ga", 0.25, 0.25, 0.2662], ["Ga", 0.0, 0.5, 0.2662], ["Ga", 0.25, 0.75, 0.2662], ["Ga", 0.5, 0.0, 0.2662], ["Ga", 0.75, 0.25, 0.2662], ["Ga", 0.5, 0.5, 0.2662], ["Ga", 0.75, 0.75, 0.2662], ["Sb", 0.125, 0.375, 0.2218], ["Sb", 0.375, 0.125, 0.2218], ["Sb", 0.125, 0.875, 0.2218], ["Sb", 0.375, 0.625, 0.2218], ["Sb", 0.625, 0.375, 0.2218], ["Sb", 0.875, 0.125, 0.2218], ["Sb", 0.625, 0.875, 0.2218], ["Sb", 0.875, 0.625, 0.2218], ["Ga", 0.0, 0.25, 0.1775], ["Ga", 0.25, 0.0, 0.1775], ["Ga", 0.0, 0.75, 0.1775], ["Ga", 0.25, 0.5, 0.1775], ["Ga", 0.5, 0.25, 0.1775], ["Ga", 0.75, 0.0, 0.1775], ["Ga", 0.5, 0.75, 0.1775], ["Ga", 0.75, 0.5, 0.1775], ["Sb", 0.125, 0.125, 0.1331], ["Sb", 0.375, 0.375, 0.1331], ["Sb", 0.125, 0.625, 0.1331], ["Sb", 0.375, 0.875, 0.1331], ["Sb", 0.625, 0.125, 0.1331], ["Sb", 0.875, 0.375, 0.1331], ["Sb", 0.625, 0.625, 0.1331], ["Sb", 0.875, 0.875, 0.1331], ["Ga", 0.0114, 0.9884, 0.0894], ["Ga", 0.2553, 0.2468, 0.0875], ["Ga", 0.0064, 0.4971, 0.0874], ["Ga", 0.2569, 0.7445, 0.0863], ["Ga", 0.5058, 0.994, 0.0864], ["Ga", 0.7572, 0.2419, 0.0891], ["Ga", 0.5086, 0.4925, 0.0883], ["Ga", 0.7564, 0.7414, 0.087], ["Sb", 0.1481, 0.389, 0.0446], ["Sb", 0.3771, 0.1173, 0.0412], ["Sb", 0.1212, 0.8585, 0.0403], ["Sb", 0.3903, 0.6179, 0.0441], ["Sb", 0.6282, 0.3565, 0.0435], ["Sb", 0.8889, 0.118, 0.0489], ["Sb", 0.6393, 0.872, 0.043], ["Sb", 0.88, 0.6127, 0.04], ["Ga", 0.0344, 0.2361, 0.0125], ["Ga", 0.2227, 0.0132, 0.0006], ["Ga", 0.9655, 0.7659, 0.9916], ["Ga", 0.2897, 0.494, 0.9901], ["Ga", 0.4792, 0.2636, 0.997], ["Ga", 0.79, 0.9794, 0.0016], ["Ga", 0.55, 0.7114, 0.0026], ["Ga", 0.7438, 0.4823, 0.997], ["Zr", 0.3251, 0.2069, 0.7478], ["Ga", 0.7151, 0.7686, 0.6277], ["Ga", 0.0143, 0.4336, 0.8518], ["O", 0.2075, 0.0058, 0.946], ["O", 0.0422, 0.8848, 0.5436], ["O", 0.6418, 0.0877, 0.8917], ["O", 0.3054, 0.9523, 0.5402], ["Ga", 0.6621, 0.8059, 0.7222], ["O", 0.1577, 0.7463, 0.8181], ["Ga", 0.8103, 0.979, 0.5886], ["O", 0.6216, 0.2948, 0.8753], ["Ga", 0.2873, 0.6215, 0.7182], ["Ga", 0.5445, 0.0109, 0.8604], ["Ga", 0.7433, 0.7552, 0.5371], ["O", 0.6251, 0.3715, 0.5498], ["Ga", 0.9263, 0.0148, 0.6685], ["Ga", 0.8555, 0.5788, 0.5954], ["O", 0.2148, 0.2064, 0.9008], ["O", 0.0943, 0.7564, 0.6501], ["O", 0.4197, 0.8406, 0.6169], ["Ga", 0.4254, 0.8574, 0.5228], ["O", 0.9722, 0.3586, 0.8061], ["Ga", 0.1345, 0.4067, 0.7236], ["O", 0.5456, 0.7446, 0.9472], ["Ga", 0.7098, 0.0173, 0.7744], ["Ga", 0.2886, 0.6801, 0.9369], ["O", 0.8532, 0.4913, 0.547], ["O", 0.5709, 0.0706, 0.4792], ["O", 0.8583, 0.0463, 0.7734], ["O", 0.0458, 0.1047, 0.8241], ["O", 0.3648, 0.6926, 0.6795], ["O", 0.2094, 0.9436, 0.7756], ["Ga", 0.3335, 0.3189, 0.5161], ["O", 0.6224, 0.6594, 0.7253], ["O", 0.2887, 0.2104, 0.8115], ["O", 0.7675, 0.6464, 0.9073], ["O", 0.5017, 0.9791, 0.9534], ["Ga", 0.2569, 0.9793, 0.7274], ["O", 0.9773, 0.0683, 0.4987], ["O", 0.6223, 0.1012, 0.7413], ["O", 0.7733, 0.4514, 0.8543], ["O", 0.4956, 0.3008, 0.6164], ["Ga", 0.2353, 0.3563, 0.9027], ["Ga", 0.6242, 0.0433, 0.5256], ["O", 0.8095, 0.0863, 0.6873], ["O", 0.871, 0.7029, 0.6316], ["Ga", 0.3043, 0.0937, 0.5608], ["Ga", 0.188, 0.8586, 0.5366], ["O", 0.5213, 0.5455, 0.5877], ["Ga", 0.5177, 0.4755, 0.5401], ["O", 0.2008, 0.6291, 0.9791], ["O", 0.4187, 0.567, 0.7367], ["Ga", 0.9149, 0.9347, 0.5187], ["Ga", 0.07, 0.4, 0.5221], ["O", 0.3663, 0.4455, 0.544], ["O", 0.3664, 0.3427, 0.464], ["Ga", 0.8402, 0.3237, 0.6134], ["O", 0.6942, 0.2654, 0.7992], ["O", 0.776, 0.0301, 0.5349], ["Ga", 0.0695, 0.7069, 0.7752], ["Ga", 0.9063, 0.618, 0.9146], ["Ga", 0.2758, 0.3687, 0.6662], ["O", 0.527, 0.942, 0.5493], ["Ga", 0.4519, 0.4558, 0.9321], ["Ga", 0.1088, 0.6922, 0.8646], ["Ga", 0.7674, 0.3757, 0.524], ["O", 0.0021, 0.2556, 0.9606], ["Ga", 0.0409, 0.152, 0.5991], ["O", 0.2369, 0.4091, 0.6184], ["O", 0.5246, 0.0751, 0.661], ["O", 0.7514, 0.8759, 0.7581], ["Ga", 0.8705, 0.6991, 0.6852], ["Ga", 0.2869, 0.1341, 0.8583], ["O", 0.3891, 0.5788, 0.949], ["O", 0.9607, 0.7413, 0.7245], ["O", 0.1034, 0.841, 0.8796], ["Ga", 0.104, 0.1725, 0.5098], ["O", 0.6886, 0.3182, 0.7162], ["O", 0.9953, 0.8465, 0.7895], ["Ga", 0.494, 0.2398, 0.8973], ["O", 0.8352, 0.4051, 0.4686], ["O", 0.1989, 0.121, 0.722], ["O", 0.3588, 0.2568, 0.6844], ["O", 0.0005, 0.4638, 0.7235], ["Ga", 0.0899, 0.8114, 0.6996], ["Ga", 0.276, 0.5115, 0.5788], ["O", 0.9964, 0.9416, 0.7096], ["O", 0.0141, 0.0762, 0.9082], ["O", 0.8915, 0.8936, 0.4677], ["O", 0.1791, 0.8135, 0.589], ["O", 0.2163, 0.3405, 0.7604], ["O", 0.1417, 0.1413, 0.9929], ["Ga", 0.2129, 0.9121, 0.9058], ["O", 0.8727, 0.8739, 0.9807], ["O", 0.8025, 0.2785, 0.5649], ["O", 0.0266, 0.5153, 0.4904], ["O", 0.1515, 0.1286, 0.5626], ["O", 0.1856, 0.3152, 0.51], ["O", 0.5994, 0.465, 0.7759], ["O", 0.3917, 0.0564, 0.7359], ["O", 0.7773, 0.3985, 0.9443], ["O", 0.0434, 0.1063, 0.6519], ["Ga", 0.5235, 0.0216, 0.7104], ["Ga", 0.2542, 0.3626, 0.8133], ["O", 0.2326, 0.7632, 0.5007], ["O", 0.7295, 0.0846, 0.9727], ["Ga", 0.6164, 0.2584, 0.5881], ["O", 0.1335, 0.3156, 0.6803], ["Ga", 0.9323, 0.5976, 0.5198], ["Zr", 0.9428, 0.1829, 0.7895], ["O", 0.8339, 0.6894, 0.4993], ["Ga", 0.6417, 0.6366, 0.9322], ["O", 0.2387, 0.9939, 0.8601], ["O", 0.5797, 0.6853, 0.6393], ["Ga", 0.4496, 0.4575, 0.7716], ["Ga", 0.9703, 0.166, 0.8721], ["O", 0.7224, 0.6767, 0.5816], ["O", 0.5416, 0.5054, 0.4905], ["O", 0.9158, 0.0932, 0.5792], ["Ga", 0.4761, 0.8632, 0.9234], ["Ga", 0.0841, 0.4199, 0.6104], ["Ga", 0.8641, 0.1693, 0.5313], ["O", 0.9167, 0.923, 0.6268], ["O", 0.683, 0.9133, 0.6121], ["O", 0.6501, 0.5987, 0.9847], ["Ga", 0.436, 0.1903, 0.642], ["O", 0.6771, 0.8292, 0.4989], ["O", 0.4105, 0.8761, 0.4696], ["O", 0.6376, 0.053, 0.8196], ["Ga", 0.9247, 0.3575, 0.9358], ["O", 0.8797, 0.3182, 0.6681], ["O", 0.2374, 0.4901, 0.6977], ["O", 0.0046, 0.6999, 0.9442], ["O", 0.5028, 0.8779, 0.8721], ["O", 0.7147, 0.2475, 0.6308], ["O", 0.0016, 0.2982, 0.6037], ["O", 0.4093, 0.3884, 0.9789], ["O", 0.7556, 0.7972, 0.681], ["O", 0.465, 0.2969, 0.7571], ["Ga", 0.9057, 0.9029, 0.7517], ["Ga", 0.7615, 0.2244, 0.6806], ["Ga", 0.4656, 0.6917, 0.5931], ["O", 0.8179, 0.558, 0.6955], ["O", 0.1267, 0.4836, 0.5636], ["O", 0.3246, 0.8192, 0.9248], ["O", 0.7555, 0.2326, 0.4973], ["O", 0.7642, 0.4748, 0.6203], ["Ga", 0.6095, 0.2489, 0.7547], ["O", 0.7981, 0.4783, 0.7689], ["Ga", 0.92, 0.4566, 0.6778], ["O", 0.9883, 0.2698, 0.5213], ["Zr", 0.0052, 0.798, 0.597], ["Ga", 0.6969, 0.1771, 0.8487], ["O", 0.382, 0.1958, 0.5366], ["O", 0.4589, 0.7261, 0.543], ["Ga", 0.0808, 0.1811, 0.6962], ["Zr", 0.2708, 0.781, 0.6361], ["O", 0.365, 0.4562, 0.8131], ["O", 0.2276, 0.8867, 0.6876], ["O", 0.1802, 0.1348, 0.4671], ["O", 0.6033, 0.1118, 0.5758], ["Zr", 0.52, 0.9802, 0.606], ["Zr", 0.1239, 0.9208, 0.8212], ["Ga", 0.5045, 0.6382, 0.6896], ["O", 0.3754, 0.08, 0.6091], ["O", 0.852, 0.85, 0.5606], ["Ga", 0.7155, 0.4151, 0.8086], ["O", 0.9953, 0.2134, 0.7377], ["O", 0.1701, 0.7068, 0.7335], ["O", 0.5376, 0.8782, 0.7163], ["Zr", 0.6817, 0.4984, 0.7234], ["Ga", 0.1154, 0.1366, 0.9391], ["O", 0.8449, 0.1742, 0.8436], ["O", 0.9711, 0.6573, 0.5678], ["O", 0.5846, 0.502, 0.9137], ["O", 0.0361, 0.5726, 0.7936], ["Ga", 0.6092, 0.0764, 0.945], ["Ga", 0.6228, 0.5265, 0.6255], ["O", 0.1973, 0.4337, 0.9455], ["Ga", 0.105, 0.5653, 0.9438], ["O", 0.9692, 0.4987, 0.9433], ["O", 0.3913, 0.3563, 0.8976], ["Ga", 0.6986, 0.4129, 0.8973], ["O", 0.4363, 0.1265, 0.8688], ["O", 0.9955, 0.5821, 0.8706], ["O", 0.5304, 0.2137, 0.9487], ["O", 0.3173, 0.6368, 0.6048], ["O", 0.192, 0.6231, 0.901], ["Ga", 0.944, 0.4766, 0.7729], ["O", 0.5733, 0.4999, 0.6765], ["O", 0.9833, 0.5089, 0.6337], ["O", 0.1679, 0.3995, 0.8553], ["O", 0.9716, 0.3207, 0.886]]}, "structure_after_r2scan": {"lattice_angstrom": [[12.272, 0.0, 0.0], [0.0, 12.272, 0.0], [0.0, 0.0, 34.576]], "sites_fractional": [["Ga", 0.9797, 0.0055, 0.441], ["Ga", 0.2506, 0.2475, 0.4394], ["Ga", 0.965, 0.4839, 0.436], ["Ga", 0.2805, 0.7942, 0.4495], ["Ga", 0.4839, 0.9943, 0.4378], ["Ga", 0.7631, 0.2862, 0.4428], ["Ga", 0.4688, 0.4502, 0.4507], ["Ga", 0.7607, 0.8056, 0.4511], ["Sb", 0.1228, 0.3792, 0.3995], ["Sb", 0.3709, 0.1261, 0.395], ["Sb", 0.1269, 0.8831, 0.4034], ["Sb", 0.3727, 0.6235, 0.4097], ["Sb", 0.6123, 0.3759, 0.3994], ["Sb", 0.8654, 0.1365, 0.3987], ["Sb", 0.6222, 0.8756, 0.3978], ["Sb", 0.8662, 0.6452, 0.4011], ["Ga", 0.0011, 0.2521, 0.3549], ["Ga", 0.2461, 0.999, 0.354], ["Ga", 0.0031, 0.7518, 0.3565], ["Ga", 0.2523, 0.5067, 0.3574], ["Ga", 0.5, 0.2488, 0.3535], ["Ga", 0.7486, 0.0006, 0.3547], ["Ga", 0.4966, 0.7402, 0.3575], ["Ga", 0.7491, 0.5057, 0.3574], ["Sb", 0.125, 0.125, 0.3106], ["Sb", 0.375, 0.375, 0.3106], ["Sb", 0.125, 0.625, 0.3106], ["Sb", 0.375, 0.875, 0.3106], ["Sb", 0.625, 0.125, 0.3106], ["Sb", 0.875, 0.375, 0.3106], ["Sb", 0.625, 0.625, 0.3106], ["Sb", 0.875, 0.875, 0.3106], ["Ga", 0.0, 0.0, 0.2662], ["Ga", 0.25, 0.25, 0.2662], ["Ga", 0.0, 0.5, 0.2662], ["Ga", 0.25, 0.75, 0.2662], ["Ga", 0.5, 0.0, 0.2662], ["Ga", 0.75, 0.25, 0.2662], ["Ga", 0.5, 0.5, 0.2662], ["Ga", 0.75, 0.75, 0.2662], ["Sb", 0.125, 0.375, 0.2218], ["Sb", 0.375, 0.125, 0.2218], ["Sb", 0.125, 0.875, 0.2218], ["Sb", 0.375, 0.625, 0.2218], ["Sb", 0.625, 0.375, 0.2218], ["Sb", 0.875, 0.125, 0.2218], ["Sb", 0.625, 0.875, 0.2218], ["Sb", 0.875, 0.625, 0.2218], ["Ga", 0.0, 0.25, 0.1775], ["Ga", 0.25, 0.0, 0.1775], ["Ga", 0.0, 0.75, 0.1775], ["Ga", 0.25, 0.5, 0.1775], ["Ga", 0.5, 0.25, 0.1775], ["Ga", 0.75, 0.0, 0.1775], ["Ga", 0.5, 0.75, 0.1775], ["Ga", 0.75, 0.5, 0.1775], ["Sb", 0.125, 0.125, 0.1331], ["Sb", 0.375, 0.375, 0.1331], ["Sb", 0.125, 0.625, 0.1331], ["Sb", 0.375, 0.875, 0.1331], ["Sb", 0.625, 0.125, 0.1331], ["Sb", 0.875, 0.375, 0.1331], ["Sb", 0.625, 0.625, 0.1331], ["Sb", 0.875, 0.875, 0.1331], ["Ga", 0.0077, 0.9919, 0.0885], ["Ga", 0.2532, 0.248, 0.0874], ["Ga", 0.0066, 0.497, 0.0884], ["Ga", 0.2524, 0.7466, 0.0862], ["Ga", 0.5031, 0.9968, 0.0868], ["Ga", 0.7555, 0.2426, 0.0895], ["Ga", 0.5037, 0.496, 0.0887], ["Ga", 0.7514, 0.7482, 0.0887], ["Sb", 0.1421, 0.3874, 0.043], ["Sb", 0.3727, 0.1171, 0.04], ["Sb", 0.1163, 0.8596, 0.0385], ["Sb", 0.3821, 0.6196, 0.0431], ["Sb", 0.6181, 0.3531, 0.0443], ["Sb", 0.8827, 0.1184, 0.047], ["Sb", 0.6358, 0.8763, 0.0428], ["Sb", 0.8849, 0.6281, 0.0436], ["Ga", 0.028, 0.2349, 0.0106], ["Ga", 0.2173, 0.0142, 0.9986], ["Ga", 0.9593, 0.772, 0.9893], ["Ga", 0.2778, 0.4946, 0.9905], ["Ga", 0.4692, 0.2645, 0.9955], ["Ga", 0.7838, 0.9811, 0.9995], ["Ga", 0.5363, 0.7228, 0.0032], ["Ga", 0.7254, 0.5141, 0.0164], ["Zr", 0.2969, 0.203, 0.7488], ["Ga", 0.686, 0.7864, 0.6268], ["Ga", 0.9962, 0.4293, 0.8523], ["O", 0.1941, 0.0031, 0.9441], ["O", 0.0199, 0.87, 0.5377], ["O", 0.6238, 0.0889, 0.8902], ["O", 0.2786, 0.969, 0.5382], ["Ga", 0.6412, 0.8079, 0.7216], ["O", 0.1285, 0.7469, 0.8162], ["Ga", 0.7851, 0.9944, 0.5842], ["O", 0.597, 0.2952, 0.8699], ["Ga", 0.2618, 0.6249, 0.7163], ["Ga", 0.5258, 0.0096, 0.8604], ["Ga", 0.7129, 0.7792, 0.5324], ["O", 0.57, 0.3746, 0.5601], ["Ga", 0.9008, 0.0214, 0.6636], ["Ga", 0.7987, 0.6028, 0.5854], ["O", 0.1979, 0.205, 0.8994], ["O", 0.0622, 0.7617, 0.646], ["O", 0.3893, 0.843, 0.6136], ["Ga", 0.3937, 0.869, 0.5187], ["O", 0.9546, 0.361, 0.8051], ["Ga", 0.1145, 0.4053, 0.7217], ["O", 0.5334, 0.7423, 0.9469], ["Ga", 0.6851, 0.0214, 0.7734], ["Ga", 0.2717, 0.6756, 0.9348], ["O", 0.7782, 0.5169, 0.5374], ["O", 0.5593, 0.0802, 0.4706], ["O", 0.8317, 0.0547, 0.7694], ["O", 0.0217, 0.102, 0.8206], ["O", 0.3384, 0.6952, 0.6771], ["O", 0.1871, 0.9405, 0.7754], ["Ga", 0.3015, 0.3311, 0.5157], ["O", 0.6024, 0.6624, 0.725], ["O", 0.2668, 0.2097, 0.8115], ["O", 0.7512, 0.638, 0.9091], ["O", 0.486, 0.9774, 0.9494], ["Ga", 0.2267, 0.9771, 0.7269], ["O", 0.9817, 0.0606, 0.4932], ["O", 0.5938, 0.1002, 0.7397], ["O", 0.7486, 0.4541, 0.8499], ["O", 0.4302, 0.3051, 0.6258], ["Ga", 0.2193, 0.3545, 0.9021], ["Ga", 0.6158, 0.0078, 0.5099], ["O", 0.7805, 0.0957, 0.6781], ["O", 0.8357, 0.7131, 0.6268], ["Ga", 0.272, 0.1064, 0.5615], ["Ga", 0.1683, 0.8672, 0.5355], ["O", 0.4899, 0.5635, 0.5887], ["Ga", 0.4818, 0.4864, 0.5429], ["O", 0.1866, 0.626, 0.9774], ["O", 0.3953, 0.5778, 0.7361], ["Ga", 0.9048, 0.9419, 0.5134], ["Ga", 0.0349, 0.406, 0.5227], ["O", 0.3325, 0.4664, 0.5403], ["O", 0.3556, 0.3487, 0.4657], ["Ga", 0.7984, 0.3485, 0.6132], ["O", 0.6731, 0.2637, 0.7958], ["O", 0.7472, 0.057, 0.5316], ["Ga", 0.0415, 0.7138, 0.7725], ["Ga", 0.8894, 0.608, 0.9158], ["Ga", 0.2618, 0.3701, 0.6639], ["O", 0.5023, 0.9599, 0.5435], ["Ga", 0.4368, 0.4522, 0.9312], ["Ga", 0.0878, 0.6881, 0.8635], ["Ga", 0.6912, 0.3925, 0.526], ["O", 0.9932, 0.2485, 0.9581], ["Ga", 0.0087, 0.1705, 0.5974], ["O", 0.2135, 0.4201, 0.618], ["O", 0.4869, 0.0685, 0.6621], ["O", 0.728, 0.8816, 0.7567], ["Ga", 0.8434, 0.7029, 0.6805], ["Ga", 0.268, 0.1316, 0.8583], ["O", 0.3737, 0.5762, 0.9463], ["O", 0.9338, 0.7449, 0.7199], ["O", 0.0867, 0.8375, 0.8784], ["Ga", 0.0808, 0.1788, 0.5073], ["O", 0.6583, 0.3208, 0.715], ["O", 0.9723, 0.8546, 0.7851], ["Ga", 0.4765, 0.2378, 0.8957], ["O", 0.8544, 0.3986, 0.4504], ["O", 0.168, 0.1179, 0.7223], ["O", 0.3197, 0.2501, 0.6883], ["O", 0.9808, 0.4617, 0.7248], ["Ga", 0.0588, 0.8133, 0.6958], ["Ga", 0.2407, 0.5209, 0.5775], ["O", 0.9659, 0.9471, 0.7052], ["O", 0.0036, 0.0695, 0.9045], ["O", 0.8773, 0.9004, 0.4628], ["O", 0.1508, 0.8263, 0.5876], ["O", 0.1877, 0.3352, 0.7599], ["O", 0.1342, 0.1397, 0.9911], ["Ga", 0.1973, 0.9085, 0.9043], ["O", 0.8646, 0.8762, 0.9767], ["O", 0.7719, 0.3113, 0.564], ["O", 0.9947, 0.5228, 0.4911], ["O", 0.1195, 0.138, 0.562], ["O", 0.1541, 0.3294, 0.5087], ["O", 0.574, 0.4672, 0.7734], ["O", 0.362, 0.0522, 0.7355], ["O", 0.7623, 0.3635, 0.9346], ["O", 0.0165, 0.1162, 0.6491], ["Ga", 0.4934, 0.0159, 0.711], ["Ga", 0.2312, 0.3612, 0.8123], ["O", 0.2442, 0.7826, 0.5018], ["O", 0.7172, 0.0818, 0.9701], ["Ga", 0.5537, 0.2719, 0.5981], ["O", 0.1117, 0.3181, 0.6776], ["Ga", 0.8824, 0.6008, 0.5118], ["Zr", 0.9204, 0.1878, 0.7877], ["O", 0.7907, 0.7056, 0.4935], ["Ga", 0.6275, 0.6273, 0.9354], ["O", 0.2185, 0.9918, 0.8582], ["O", 0.5607, 0.6975, 0.6411], ["Ga", 0.4249, 0.4608, 0.7689], ["Ga", 0.9515, 0.1599, 0.87], ["O", 0.6817, 0.7057, 0.5768], ["O", 0.552, 0.4781, 0.4962], ["O", 0.8799, 0.1154, 0.5787], ["Ga", 0.4622, 0.8565, 0.9216], ["Ga", 0.0591, 0.4295, 0.6132], ["Ga", 0.8223, 0.1999, 0.5331], ["O", 0.8956, 0.9312, 0.6208], ["O", 0.6594, 0.9279, 0.6085], ["O", 0.6361, 0.6066, 0.9889], ["Ga", 0.3901, 0.1768, 0.6468], ["O", 0.6593, 0.866, 0.4948], ["O", 0.3983, 0.8885, 0.4647], ["O", 0.6138, 0.0546, 0.8182], ["Ga", 0.9068, 0.3446, 0.9335], ["O", 0.8461, 0.3334, 0.6658], ["O", 0.2222, 0.4877, 0.6981], ["O", 0.9892, 0.6915, 0.9438], ["O", 0.4874, 0.8746, 0.8701], ["O", 0.6698, 0.2819, 0.6328], ["O", 0.9703, 0.3156, 0.6019], ["O", 0.3957, 0.3868, 0.9778], ["O", 0.7329, 0.8082, 0.6796], ["O", 0.4375, 0.2979, 0.7555], ["Ga", 0.8803, 0.913, 0.7489], ["Ga", 0.732, 0.2341, 0.6784], ["Ga", 0.4322, 0.7073, 0.5888], ["O", 0.7932, 0.5632, 0.6936], ["O", 0.0935, 0.4905, 0.5644], ["O", 0.3097, 0.8143, 0.9219], ["O", 0.7256, 0.2701, 0.4952], ["O", 0.7329, 0.4984, 0.6165], ["Ga", 0.5812, 0.2485, 0.7532], ["O", 0.7749, 0.4728, 0.7657], ["Ga", 0.9025, 0.4639, 0.6793], ["O", 0.9594, 0.2694, 0.5199], ["Zr", 0.9762, 0.7997, 0.5931], ["Ga", 0.6763, 0.1774, 0.8471], ["O", 0.349, 0.2178, 0.5427], ["O", 0.4482, 0.742, 0.5391], ["Ga", 0.0577, 0.1845, 0.6944], ["Zr", 0.2434, 0.7886, 0.6341], ["O", 0.3361, 0.4605, 0.809], ["O", 0.1967, 0.8887, 0.6858], ["O", 0.178, 0.1475, 0.4691], ["O", 0.5636, 0.1289, 0.5864], ["Zr", 0.4953, 0.9953, 0.6013], ["Zr", 0.1004, 0.92, 0.8209], ["Ga", 0.4794, 0.648, 0.691], ["O", 0.3376, 0.0776, 0.6096], ["O", 0.826, 0.8701, 0.5542], ["Ga", 0.6888, 0.4138, 0.8057], ["O", 0.9673, 0.2161, 0.7348], ["O", 0.1424, 0.7081, 0.7305], ["O", 0.5121, 0.8724, 0.7154], ["Zr", 0.659, 0.5007, 0.7219], ["Ga", 0.099, 0.1333, 0.9378], ["O", 0.8244, 0.1729, 0.8418], ["O", 0.9236, 0.6614, 0.5613], ["O", 0.5722, 0.4954, 0.9151], ["O", 0.9993, 0.5857, 0.7923], ["Ga", 0.5948, 0.0755, 0.944], ["Ga", 0.5916, 0.546, 0.627], ["O", 0.183, 0.4308, 0.9446], ["Ga", 0.0891, 0.5583, 0.9436], ["O", 0.9539, 0.4871, 0.9414], ["O", 0.3745, 0.3546, 0.8959], ["Ga", 0.6829, 0.4067, 0.8939], ["O", 0.4172, 0.1239, 0.8674], ["O", 0.9756, 0.5765, 0.8697], ["O", 0.5152, 0.2119, 0.9468], ["O", 0.2838, 0.6498, 0.5997], ["O", 0.1729, 0.6196, 0.8993], ["Ga", 0.9198, 0.4788, 0.7732], ["O", 0.5444, 0.5078, 0.676], ["O", 0.9774, 0.5237, 0.6405], ["O", 0.1499, 0.3996, 0.8548], ["O", 0.9596, 0.3115, 0.8834]]}, "definitions": "The barrier for holes is the channel's valence edge less the insulator's, and that for electrons is the insulator's conduction edge less the channel's. By our own rule, the glass's valence edge passes over one filled level for every 20 anions, which in oxides usually puts it 0.2 to 0.7 eV under the highest, and with nitrogen can put it further. Its conduction edge passes over up to as many empty levels that are spread over fewer than ten atoms.", "run_times": ["r²SCAN and HSE06 on the channel's crystal in our DFT code (8 atoms): 64 s on 16 vCPUs (AMD EPYC).", "melt, quench and vibrations of the glass with PET-MAD, 6 runs (120 atoms): 2,066 to 2,532 s each on 4 vCPUs (AMD EPYC).", "r²SCAN relaxation of the glass in our DFT code, 6 runs (120 atoms): 149 to 357 s each on 16 vCPUs (AMD EPYC, Intel Xeon).", "levels of the glass in our DFT code, once with HSE06 and twice with dielectric-dependent PBE0, 6 runs (120 atoms): 392 to 522 s each on 16 vCPUs (AMD EPYC).", "melt and quench of the insulator on the channel with PET-MAD, 10 runs (281 atoms): 713 to 1,673 s each on 16 vCPUs (AMD EPYC, Intel Xeon).", "r²SCAN relaxation of the stack in our DFT code, 10 runs (281 atoms): 298 to 769 s each on 16 vCPUs (AMD EPYC, Intel Xeon)."]}